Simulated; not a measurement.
{"formula": "ZrCoNiAl", "space_group": "F-43m", "property": "optical response and colour of a metal", "method": {"name": "r²SCAN", "program": "dft", "known_error": "In our tests on 21 metals, its reflectance near 633 nm missed the measured one by 4 percentage points in the median, but by 19 to 28 in copper, TiN and AuAl₂, and in an earlier test by 38 in VN."}, "notes": ["The spectrum is that of independent particles, without local fields or spin–orbit coupling. The free electrons' damping isn't calculated, but taken as 0.1 eV. The transitions between bands are smeared by 0.1 eV, and their lifetimes, which would smooth peaks and dips, are left out.", "A reflectance is a flat surface's at normal incidence, and the colour is that of its mirror reflection in daylight. They and ε are means over polarisations. The film is free-standing and has that mean ε, and the sunlight is AM1.5G. The sphere is far smaller than the wavelength, and a value for a range is a mean over photon energy. The dip is the lowest clear local minimum from 390 to 750 nm, and its place is only rough.", "These are the figures of the magnetic order that is given, and can change much with that order. The plasma energy and colour can be far off if the moments are false.", "The lowest plasmon is taken as the first energy at which ε₁ rises through zero with an ε₂ under 2, or under 5 if that zero is sharp. The strongest peak of energy loss can lie far higher. Over 8 eV ε₁ often grazes zero, so the plasmon can be many eV wide, and another zero could have counted. Its energy hasn't been tested against measurement.", "The remaining notes are on the crystal's structure and ground state.", "r²SCAN puts the magnetic metals Cr, Fe and Co too low in energy beside many of their compounds, so one that has been made can seem unstable, most of all where that element is among its competing phases.", "r²SCAN can give a metal moments that are too large, or that the real one lacks, and can choose the wrong order."], "structure": {"cell": {"a": 6.103}, "sites": [["Zr", "4a", 0, 0, 0], ["Co", "4c", 0.25, 0.25, 0.25], ["Ni", "4d", 0.75, 0.75, 0.75], ["Al", "4b", 0.5, 0.5, 0.5]], "relaxed_in": "r²SCAN", "starting_structure": "a calculated one from the Open Quantum Materials Database"}, "values": {"unscreened_plasma_energy_of_free_electrons_eV": 3.25, "lowest_plasmon_eV": 15.89, "interband_onset_eV": null, "reflectance_percent": {"450 nm": 39, "550 nm": 53, "633 nm": 58, "650 nm": 57}, "permittivity_at_633_nm": {"ε1": 11, "ε2": 32}, "dip_in_reflectance": {"wavelength_nm": 460, "reflectance_percent": 38}, "interband_ε2": {"0.5 eV": 11, "0.75 eV": 16, "1 eV": 15, "1.25 eV": 14, "1.5 eV": 15, "2 eV": 32, "3 eV": 13, "5 eV": 14}, "colour_CIELAB": {"L*": 78, "a*": 1, "b*": 16, "C*": 16}, "sunlight_absorbed_by_an_opaque_piece_percent": 52, "daylight_through_a_10_nm_film_percent": 22, "absorption_of_a_small_sphere_in_water_um2_per_um3": {"400 to 700 nm": 12, "700 to 1350 nm": 3.4}, "mean_interband_ε2_from_800_to_2500_nm": 15}, "ground_state": {"method": "r²SCAN", "program": "dft", "energy_above_hull_meV_per_atom": 1, "magnetic_order": "ferromagnetic"}, "notes_on_the_results": {"notes": ["The mean ε₁ first rises through zero at 0.57 eV, but with an ε₂ of 18 that is too damped to count as a plasmon. The lowest zero that is sharp, or has little loss, is the plasmon at 15.89 eV.", "Up to 8 eV, the mean ε₂ of the transitions between bands has local peaks of 32 at 2.0 eV and 21 at 3.9 eV. It is already over 1 at 0.3 eV, the lowest energy that is looked at, so no onset is given. A clear window, in which it stays under 1 just above the plasmon, is looked for only where the plasmon lies under 5 eV.", "Between 0.5 and 5 eV, a small sphere of it in water absorbs with its most prominent peak at 2.52 eV, where its cross-section for each volume is 18 μm² per μm³ and ε is 2.4 + 12i. By 5 eV that cross-section has risen further, to 39. The sphere's plasmon needs ε₁ near −3.5 and a small ε₂."]}, "run_times": {"this_property": ["r²SCAN single point with independent-particle optics (4 atoms, 16×16×16 k-mesh, 61 bands, k·p interpolation between the k-points, spin-polarised): 89 s on 4 vCPUs (AMD EPYC)."]}}